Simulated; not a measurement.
{"formula": "Y2Pd9Ag", "space_group": "P4/mmm", "property": "optical response and colour of a metal", "method": {"name": "r²SCAN", "program": "dft", "known_error": "In our tests on 21 metals, its reflectance near 633 nm missed the measured one by 4 percentage points in the median, but by 19 to 28 in copper, TiN and AuAl₂, and in an earlier test by 38 in VN."}, "notes": ["The spectrum is that of independent particles, without local fields or spin–orbit coupling. The free electrons' damping isn't calculated, but taken as 0.1 eV. The transitions between bands are smeared by 0.1 eV, and their lifetimes, which would smooth peaks and dips, are left out.", "A reflectance is a flat surface's at normal incidence, and the colour is that of its mirror reflection in daylight. They and ε are means over polarisations. The film is free-standing and has that mean ε, and the sunlight is AM1.5G. The sphere is far smaller than the wavelength, and a value for a range is a mean over photon energy. The dip is the lowest clear local minimum from 390 to 750 nm, and its place is only rough.", "The lowest plasmon is taken as the first energy at which ε₁ rises through zero with an ε₂ under 2, or under 5 if that zero is sharp. The strongest peak of energy loss can lie far higher. Over 8 eV ε₁ often grazes zero, so the plasmon can be many eV wide, and another zero could have counted. Its energy hasn't been tested against measurement."], "values": {"unscreened_plasma_energy_of_free_electrons_eV": 3.72, "least_unscreened_plasma_energy_over_polarisations_eV": 3.14, "polarisation_of_plasmon_and_onset": "across c", "lowest_plasmon_eV": 8.33, "interband_onset_eV": null, "reflectance_percent": {"450 nm": 54, "550 nm": 48, "633 nm": 45, "650 nm": 46}, "permittivity_at_633_nm": {"ε1": 4.9, "ε2": 16}, "dip_in_reflectance": {"wavelength_nm": 630, "reflectance_percent": 45}, "interband_ε2": {"0.5 eV": 55, "0.75 eV": 30, "1 eV": 25, "1.25 eV": 20, "1.5 eV": 19, "2 eV": 16, "3 eV": 16, "5 eV": 7.7}, "colour_CIELAB": {"L*": 75, "a*": -1, "b*": -6, "C*": 6}, "sunlight_absorbed_by_an_opaque_piece_percent": 45, "daylight_through_a_10_nm_film_percent": 24, "width_of_hyperbolic_range_eV": 0.0, "absorption_of_a_small_sphere_in_water_um2_per_um3": {"400 to 700 nm": 13, "700 to 1350 nm": 7.2}, "mean_interband_ε2_from_800_to_2500_nm": 27}, "structure": {"cell": {"a": 4.059, "c": 12.118}, "sites": [["Y", "2g", 0, 0, 0.3281], ["Pd", "1c", 0.5, 0.5, 0], ["Pd", "2e", 0, 0.5, 0.5], ["Pd", "2h", 0.5, 0.5, 0.331], ["Pd", "4i", 0, 0.5, 0.1604], ["Ag", "1a", 0, 0, 0]], "relaxed_in": "r²SCAN", "starting_structure": "a calculated one from the Alexandria database"}, "ground_state": {"method": "r²SCAN", "program": "dft", "energy_above_hull_meV_per_atom": 20, "magnetic_order": "none"}, "notes_on_the_results": {"notes": ["The free electrons' plasma energy is 3.72 eV (4.0 across c and 3.1 along c). The plasmon is given for light polarised across c, where the crystal conducts best. That polarisation's ε₁ first rises through zero at 1.65 eV, but with an ε₂ of 15 that is too damped to count as a plasmon. The lowest zero that is sharp, or has little loss, is the plasmon at 8.33 eV.", "Up to 8 eV, the mean ε₂ of the transitions between bands has a local peak of 20 at 2.5 eV. For light polarised across c, the ε₂ of the transitions between bands is already over 1 at 0.3 eV, the lowest energy that is looked at, so no onset is given. A clear window, in which it stays under 1 just above the plasmon, is looked for only where the plasmon lies under 5 eV.", "At 633 nm, depending on the polarisation, it reflects 44% across c and 48% along c, a contrast of 4 points.", "The absorption of a small sphere of it in water has no strong, clear peak between 0.5 and 5 eV, but rises to 68 μm² per μm³ by 5 eV. The sphere's plasmon needs ε₁ near −3.5 and a small ε₂.", "From 1.35 eV to 1.64 eV, ε₁ is negative for one polarisation and positive for another, and that is the widest of several such stretches. But to count as hyperbolic it has to be larger in size than ε₂ in both, and no such range is 0.05 eV wide. Within that stretch it comes nearest at 1.38 eV, where ε is −0.76 + 19i across c and 0.80 + 21i along c."]}, "run_times": {"this_property": ["r²SCAN single point with independent-particle optics (12 atoms, 288 k-points, 218 bands, k·p interpolation between the k-points): 4.8 min on 4 vCPUs (Intel Xeon)."]}}